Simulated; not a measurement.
{"film": "amorphous InGaZnO₄", "defect": "none", "method": "Plane-wave PAW DFT in VASP 6.6.1, with the potentials In_d, Ga_d_GW, Zn, O and H, at 450 eV, in a periodic amorphous cell of about 72 metal atoms, made self-consistent at the one k-point (¼, ¼, ¼). Each run begins with a rough one in PBEsol, which in a charged cell gives a BRMIX warning, as it starts from neutral atoms. Every run is a single point at a structure that r²SCAN relaxed in our DFT code, in a cell that a learned potential had quenched. r²SCAN and LAK are meta-GGAs, and HSE06 is a screened hybrid. A shift is a core electron's binding energy, as XPS sees it, less its element's mean in the perfect cell. An initial-state shift has no hole, and is that of the depth of r²SCAN's 1s level, for the metals too. A shift with the hole comes from the cost in total energy of taking an electron from one atom's O 1s, In 3d, Ga 2p or Zn 2p shell and out of the cell, while the valence electrons relax, without spin, and the atoms and the other core electrons are held. That cost less the 1s level's depth is set against its mean over eight O, or two atoms of that metal, drawn at random from the perfect cell, and the difference is added to the initial-state shift. So a cell's drawn atoms of one element have the same mean shift in every method, and the methods' agreement on the metals is partly by construction. The crystals were relaxed in r²SCAN in VASP, and then run likewise. In, Ga and Zn count as bonded to O within 2.65, 2.35 and 2.5 Å, and to H within 2.45, 2.2 and 2.25, and H to O within 1.3.", "film's_making": "The film is modelled by 8 cubic, periodic and stoichiometric cells of 168 atoms, with no surface and no hydrogen of their own. A learned potential cooled each from a melt, at 10 K/ps from 1,900 to 700 K, at no pressure. r²SCAN relaxed the cells to zero pressure, though a cube keeps a shear stress of about 1 GPa, and aged them: it put a vacancy (neutral, and +2) or a proton at each O, or a hydride beside each metal atom, relaxed, undid that and relaxed again, and kept any form that was over 0.04 eV lower with no O–O or metal–metal bond. A wider search can still find lower ones. A sputtered or ALD film isn't made so, and its structure may differ.", "known_errors": "An initial-state shift can have the wrong sign beside a defect: in our first 450 or so defects, r²SCAN's hole added 0.4 to 1.0 eV at a hydroxyl, and took 0.3 to 1.0 eV from a metal with trapped electrons, 0.2 ± 0.1 from a hydride's metal and 0.1 ± 0.2 from an O beside a vacancy. Beside a charged defect that was alone, with no free carriers, the shifts would be roughly 0.2 eV higher for each positive charge and lower for each negative one, which can be 100% of them, and that isn't added. The few drawn atoms leave the zero of the shifts with a hole unsure by about 0.04 eV, or 8% of a shift of 0.5 eV. In five defects' cells, a cutoff of 600 eV or four k-points moved r²SCAN's shifts by at most 0.01 eV, or 2% of their mean size. Between gases, such shifts were within about 5% of those of PySCF with all electrons, though each metal had only two or three gases. No larger cell was tried, and no second code has repeated a film.", "lab_check": "Against hydroxyls' measured O 1s shifts in eight crystalline hydroxides and oxyhydroxides, r²SCAN's were 14% (0.16 eV) off on average, mostly too small, which passes our bar of 25%. LAK's and HSE06's were 12% off. In amorphous InGaZnO₄, ZnGa₂O₄ and ZnAl₂O₄, seven separations of O 1s from a metal's line, less the same in that metal's own oxide, were 92% (0.23 eV) off in r²SCAN, which misses that bar, though the sources themselves scatter by 0.1 to 0.3 eV. The shifts of metal–metal bonds in GaSe and InSe had the right sign and were 33% too small, but are too few for a test. No shift at a vacancy or a hydride was checked.", "series": "XPS shifts: perfect cells of amorphous InGaZnO₄", "cell": {"name": "cell 2", "atoms": "In24 Ga24 Zn24 O96", "side_Å": 12.93, "film's_density_g/cm³": 5.84}, "atoms": [{"line": "In 3d of atom 3", "neighbours": "O at 2.09, 2.12, 2.14, 2.24, 2.28 and 2.60 Å; nearest metal Zn at 3.12 Å", "initial-state_shift_in_r²SCAN_eV": -0.19, "shift_with_the_hole_eV": {"r²SCAN": -0.23, "LAK": -0.23, "HSE06": -0.24}}, {"line": "In 3d of atom 19", "neighbours": "O at 2.10, 2.12, 2.16, 2.19, 2.22 and 2.39 Å; nearest metal In at 3.21 Å", "initial-state_shift_in_r²SCAN_eV": -0.15, "shift_with_the_hole_eV": {"r²SCAN": -0.11, "LAK": -0.11, "HSE06": -0.1}}, {"line": "Ga 2p of atom 35", "neighbours": "O at 1.82, 1.84, 1.88, 2.01 and 2.28 Å; nearest metal Zn at 2.87 Å", "initial-state_shift_in_r²SCAN_eV": 0.12, "shift_with_the_hole_eV": {"r²SCAN": 0.09, "LAK": 0.11, "HSE06": 0.08}}, {"line": "Ga 2p of atom 40", "neighbours": "O at 1.82, 1.84, 1.84 and 1.87 Å; nearest metal Ga at 3.08 Å", "initial-state_shift_in_r²SCAN_eV": -0.07, "shift_with_the_hole_eV": {"r²SCAN": -0.04, "LAK": -0.06, "HSE06": -0.03}}, {"line": "Zn 2p of atom 51", "neighbours": "O at 1.91, 1.96, 1.99 and 2.24 Å; nearest metal Ga at 2.90 Å", "initial-state_shift_in_r²SCAN_eV": -0.1, "shift_with_the_hole_eV": {"r²SCAN": -0.07, "LAK": -0.1, "HSE06": -0.06}}, {"line": "Zn 2p of atom 63", "neighbours": "O at 1.90, 2.11, 2.12, 2.14 and 2.18 Å; nearest metal Ga at 2.82 Å", "initial-state_shift_in_r²SCAN_eV": 0.04, "shift_with_the_hole_eV": {"r²SCAN": 0.0, "LAK": 0.03, "HSE06": 0.0}}, {"line": "O 1s of atom 75", "neighbours_(and_how_many_O_each_metal_has)": "Zn at 2.09 Å (5 O), Ga at 2.11 Å (5 O), In at 2.14 Å (5 O), In at 2.18 Å (5 O)", "initial-state_shift_in_r²SCAN_eV": -0.28, "shift_with_the_hole_eV": {"r²SCAN": -0.35, "LAK": -0.34, "HSE06": -0.37}}, {"line": "O 1s of atom 106", "neighbours_(and_how_many_O_each_metal_has)": "Ga at 1.87 Å (4 O), Zn at 1.90 Å (4 O), In at 2.10 Å (5 O)", "initial-state_shift_in_r²SCAN_eV": -0.21, "shift_with_the_hole_eV": {"r²SCAN": -0.05, "LAK": -0.07, "HSE06": -0.06}}, {"line": "O 1s of atom 108", "neighbours_(and_how_many_O_each_metal_has)": "Zn at 1.97 Å (4 O), Ga at 1.99 Å (5 O), In at 2.13 Å (5 O), Zn at 2.16 Å (5 O)", "initial-state_shift_in_r²SCAN_eV": -0.09, "shift_with_the_hole_eV": {"r²SCAN": -0.09, "LAK": -0.1, "HSE06": -0.11}}, {"line": "O 1s of atom 140", "neighbours_(and_how_many_O_each_metal_has)": "Zn at 1.95 Å (4 O), Zn at 1.97 Å (4 O), In at 2.14 Å (6 O), In at 2.28 Å (6 O)", "initial-state_shift_in_r²SCAN_eV": -0.47, "shift_with_the_hole_eV": {"r²SCAN": -0.42, "LAK": -0.44, "HSE06": -0.46}}, {"line": "O 1s of atom 142", "neighbours_(and_how_many_O_each_metal_has)": "Zn at 2.02 Å (4 O), In at 2.13 Å (5 O), In at 2.14 Å (6 O), In at 2.27 Å (6 O)", "initial-state_shift_in_r²SCAN_eV": 0.25, "shift_with_the_hole_eV": {"r²SCAN": 0.21, "LAK": 0.23, "HSE06": 0.24}}, {"line": "O 1s of atom 143", "neighbours_(and_how_many_O_each_metal_has)": "Zn at 2.00 Å (4 O), In at 2.15 Å (6 O), In at 2.16 Å (6 O), In at 2.20 Å (6 O)", "initial-state_shift_in_r²SCAN_eV": -0.29, "shift_with_the_hole_eV": {"r²SCAN": -0.28, "LAK": -0.3, "HSE06": -0.27}}, {"line": "O 1s of atom 165", "neighbours_(and_how_many_O_each_metal_has)": "In at 2.10 Å (5 O), In at 2.22 Å (6 O), In at 2.24 Å (5 O), In at 2.39 Å (6 O)", "initial-state_shift_in_r²SCAN_eV": 0.42, "shift_with_the_hole_eV": {"r²SCAN": 0.2, "LAK": 0.22, "HSE06": 0.24}}, {"line": "O 1s of atom 166", "neighbours_(and_how_many_O_each_metal_has)": "Ga at 1.85 Å (4 O), Zn at 2.11 Å (4 O), Zn at 2.14 Å (4 O), In at 2.17 Å (6 O)", "initial-state_shift_in_r²SCAN_eV": 0.54, "shift_with_the_hole_eV": {"r²SCAN": 0.64, "LAK": 0.66, "HSE06": 0.65}}], "initial-state_shifts_of_all_its_atoms_in_r²SCAN_eV": {"In": {"atoms": 24, "standard_deviation": 0.22, "least": -0.35, "most": 0.47, "mean_by_neighbours,_where_three_or_more_have_them": {"the 12 with 5 O": 0.07, "the 12 with 6 O": -0.07}}, "Ga": {"atoms": 24, "standard_deviation": 0.25, "least": -0.68, "most": 0.41, "mean_by_neighbours,_where_three_or_more_have_them": {"the 17 with 4 O": 0.0, "the 7 with 5 O": 0.01}}, "Zn": {"atoms": 24, "standard_deviation": 0.33, "least": -0.71, "most": 0.55, "mean_by_neighbours,_where_three_or_more_have_them": {"the 21 with 4 O": 0.06}}, "O": {"atoms": 96, "standard_deviation": 0.34, "least": -0.81, "most": 0.64, "mean_by_neighbours,_where_three_or_more_have_them": {"the 9 with Ga2Zn": -0.04, "the 5 with GaZn2": -0.16, "the 6 with In2Ga": -0.13, "the 12 with In2GaZn": 0.29, "the 5 with In2Zn": -0.47, "the 3 with In3": -0.23, "the 6 with In3Zn": -0.15, "the 7 with InGa2": 0.06, "the 13 with InGaZn": -0.32, "the 11 with InGaZn2": 0.22}}}, "mean_binding_energy_of_O_1s_less_a_metal_line's,_less_the_same_in_its_crystalline_oxide_eV": {"In 3d, against In₂O₃": {"r²SCAN": 0.0, "LAK": -0.01, "HSE06": -0.02}, "Ga 2p, against β-Ga₂O₃": {"r²SCAN": -0.45, "LAK": -0.43, "HSE06": -0.46}, "Zn 2p, against ZnO": {"r²SCAN": -0.53, "LAK": -0.51, "HSE06": -0.49}}, "mean_seconds_for_one_hole_on_16_vCPUs,_with_the_last_two_starting_from_r²SCAN's_orbitals": {"the start in PBEsol": 310, "r²SCAN": 451, "LAK": 614, "HSE06": 2761}, "run_times": ["r²SCAN ground state, with core levels and field gradients, in VASP (168 atoms): 1,333 s on 16 vCPUs (AMD EPYC).", "single points with a core hole in r²SCAN, then LAK, then HSE06, in VASP, 14 runs (168 atoms): 2,578 to 5,229 s each on 16 vCPUs (AMD EPYC, Intel Xeon).", "LAK ground state, with core levels and field gradients, in VASP (168 atoms): 508 s on 16 vCPUs (Intel Xeon).", "HSE06 ground state, with core levels and field gradients, in VASP (168 atoms): 3,591 s on 16 vCPUs (AMD EPYC)."]}